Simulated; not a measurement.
{"formula": "MnCr2HfS6", "space_group": "R3", "property": "magnetic ground state among collinear orders", "method": {"name": "r²SCAN", "program": "dft", "known_error": "On insulators without a U in our tests, it told rightly whether a magnet has a net moment or is an antiferromagnet in 124 of 135, missed measured ordered moments by 0.4 μB on average, and gave an order to 9 of 22 that really have none. Its competing phases and elements may have used any of our builds. Put on one zero, their energies agreed within 0.13 meV per atom in nine of ten, but about one magnetic run in fifty ended in another state."}, "notes": ["The moments are spins alone, and a site's is that within a sphere whose radius is about 0.4 of its atom's shortest bond.", "A label such as Cr1 counts that element's sites, in the structure's order.", "The values with spin–orbit coupling rest on a further run, with no atom moved and the spins started along c. All the others leave it out."], "caution": "Some of these results are doubtful; see the notes after them.", "structure": {"cell": {"a": 6.177, "c": 16.871}, "sites": [["Mn", "3a", 0, 0, 0], ["Cr", "3a", 0, 0, 0.1916], ["Cr", "3a", 0, 0, 0.6919], ["Hf", "3a", 0, 0, 0.5035], ["S", "9b", 0.0302, 0.6866, 0.2678], ["S", "9b", 0.0301, 0.3469, 0.7668]], "relaxed_in": "r²SCAN", "starting_structure": "a calculated one from the Alexandria database"}, "values": {"magnetic_order": "ferrimagnetic", "kind_of_order_is_decided_in_this_method": true, "net_moment_μB_per_formula_unit": 1.0, "magnetisation_T": 0.063, "site_moments_μB": {"Mn": -4.18, "Cr1": 2.66, "Cr2": 2.74, "Hf": -0.04, "S1": -0.06, "S2": -0.06}, "with_spin_orbit": {"sizes_of_spin_moments_μB": {"Mn": 4.18, "Cr": 2.7}, "net_spin_moment_μB_per_formula_unit": 1.0}, "without_it_on_the_same_k_points": {"sizes_of_spin_moments_μB": {"Mn": 4.18, "Cr": 2.7}, "net_spin_moment_μB_per_formula_unit": 1.0}, "list_of_orders": [{"order": "the ground state's order (spins opposed in all of the Cr1–Mn pairs at 3.27 Å, all of the Cr2–Mn pairs at 3.61 Å and none of the Cr1–Cr2 pairs at 4.56 Å)", "energy_meV_per_magnetic_atom": -27}, {"order": "spins opposed in all of the Cr1–Mn pairs at 3.27 Å, 2/3 of the Cr2–Mn pairs at 3.61 Å and half of the Cr1–Cr2 pairs at 4.56 Å", "energy_meV_per_magnetic_atom": -15.2}, {"order": "spins opposed in none of the Cr1–Mn pairs at 3.27 Å, all of the Cr2–Mn pairs at 3.61 Å and half of the Cr1–Cr2 pairs at 4.56 Å", "energy_meV_per_magnetic_atom": -14.7}, {"order": "parallel spins", "energy_meV_per_magnetic_atom": 0}]}, "ground_state": {"method": "r²SCAN", "program": "dft", "energy_above_hull_meV_per_atom": 101}, "notes_on_the_results": {"notes": ["By their coarse meshes of k-points, the list's energies can be several meV off.", "Spins are opposed in all of the Cr1–Mn pairs at 3.23 Å and in all of the Cr2–Mn pairs at 3.59 Å.", "This is the lowest state found from 16 collinear starts. The list's distances and energies, per Mn or Cr atom, are from rougher runs with fewer k-points, on the structure relaxed from parallel spins. With the two compared states relaxed and with the full k-points, this state lies 30 meV per Mn or Cr atom below parallel spins. The list leaves out further states, from −14.0 up.", "Without a U, the gap in r²SCAN of a compound with moments on an open d shell can be several times too narrow."]}}